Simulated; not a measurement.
{"formula": "LaPO4", "space_group": "P2_1/c", "property": "an error bar on a formation energy", "method": {"name": "BEEF-vdW's ensemble, starting from the crystal as relaxed in r²SCAN", "program": "VASP 6.6.1", "settings": {"compare": "elements"}, "run_in": "BEEF-vdW", "as_run": ["Energies in BEEF-vdW, by VASP. Each spread is one standard deviation over its ensemble of functionals, with the structures and densities held.", "The crystal was relaxed again in BEEF-vdW, and its volume grew by 3.3%."], "by_quantity": ["formation energy: BEEF-vdW, with its ensemble's spread"], "in_general": "The crystal, its elements and competing phases are relaxed in BEEF-vdW, a trained functional with an ensemble of variants (Wellendorff et al., 2012). Of our 124 nonmagnetic compounds, 65% had a measured enthalpy within one spread. BEEF-vdW's formation enthalpies were 0.18 eV per atom too shallow for insulators, 0.12 for carbides, nitrides and borides, and about right for intermetallics. The spread misses errors that all variants share, as in NiO. VASP gives the energies, their parts, forces and stresses, and ASE makes the ensemble's members from the parts. Our own scripts step the structures to their minima, take differences between phases, and work out the members' spread and shares."}, "notes": ["Energies in BEEF-vdW, by VASP. Each spread is one standard deviation over its ensemble of functionals, with the structures and densities held.", "It wasn't set against any competing phase."], "structure": {"cell": {"a": 6.511, "b": 7.098, "c": 8.299, "beta": 126.42}, "sites": [["La", "4e", 0.1818, 0.16, 0.2826], ["P", "4e", 0.3078, 0.6637, 0.1953], ["O", "4e", 0.1172, 0.6694, 0.6194], ["O", "4e", 0.1959, 0.5078, 0.2507], ["O", "4e", 0.3292, 0.6074, 0.0264], ["O", "4e", 0.4187, 0.215, 0.1291]], "relaxed_in": "r²SCAN", "starting_structure": "a measured one from the Crystallography Open Database"}, "values": {"formation_energy_in_BEEF-vdW_in_eV_per_atom": -3.05, "spread_of_the_formation_energy_over_BEEF-vdW's_ensemble_in_eV_per_atom": 0.212}, "notes_on_the_results": {"notes": ["The crystal was relaxed again in BEEF-vdW, and its volume grew by 3.3%.", "Formation energy: −3.050 eV per atom, with a spread of 0.212, from double hcp La (space group P6_3/mmc), black P (space group Cmce; measured enthalpies start from red P or else from white P, which lies higher) and O₂ molecules."], "on_the_method": {"uncertainty_of_the_calculation": {"formation energy": "0.21 eV per atom"}}}, "run_times": {"this_calculation": ["VASP, BEEF-vdW single point, 2 runs (24 atoms): 50 s (16 k-points, light settings) and 3.6 min (72 k-points) on 32 vCPUs (AMD EPYC).", "The learned potential PET-OMat, finite-difference Hessian to precondition DFT's relaxation (24 atoms): 21 s on 4 vCPUs (AMD EPYC).", "VASP, BEEF-vdW relaxation (24 atoms, 16 k-points, 4 steps): 4.6 min on 32 vCPUs (AMD EPYC).", "VASP, BEEF-vdW single point with its error ensemble (24 atoms, 72 k-points): 3.7 min on 32 vCPUs (AMD EPYC).", "VASP, BEEF-vdW single point with its error ensemble, 3 runs: from 27 s (4 atoms, 216 k-points) to 4.4 min (2 atoms, 1 k-point, spin-polarised) on 16 vCPUs (AMD EPYC), summing to 6.8 min.", "Together these used 8.7 vCPU-hours."]}}